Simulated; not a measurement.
{"formula": "CuSnSbO6", "space_group": "P4_2nm", "property": "Mössbauer parameters", "of": {"nucleus": "119Sn"}, "method": {"name": "r²SCAN", "program": "dft", "known_error": "In our tests its isomer shifts missed 27 measured ones by 0.12 mm/s on average, and its splittings were typically a quarter off, and too large for tin(II)."}, "notes": ["The parameters are for atoms at rest. Velocities are for the γ ray of 23.87 keV. The splitting has the sign of eQVzz, for the excited level's tabulated quadrupole moment Q of −132 mb (Stone, IAEA, INDC(NDS)-0833, 2021).", "The hyperfine field rests on the calculated magnetic order, leaves out its orbital and dipolar parts, and isn't given as a value. At Sb in Pd₂MnSb it was 15% too large (Phys. Rev. C 13, OSTI 7362589).", "The isomer shift is against CaSnO₃ or SnO₂, from the density at the nucleus by a straight line that is fitted to the measured shifts of 27 sites. How well it ranks similar crystals hasn't been tested.", "Spin–orbit coupling is left out, which can move the gradients at and beside Sn and Sb. In our tests it moved some heavy elements' by next to nothing, and Bi's in Bi₂Se₃ by over half.", "The gradients are those of the magnetic state, whose order, uneven filling of the orbitals or slight distortion can give a site a gradient or an asymmetry that the structure's symmetry forbids.", "Where the asymmetry is near 1, the signs and Vzz's axis say little.", "The remaining notes are on the crystal's structure and ground state.", "r²SCAN can choose the wrong magnetic order, or give one to a crystal that really has none."], "caution": "The crystal's structure or ground state is in some doubt; see the notes after the results.", "values": {"sites": {"Sn": {"isomer_shift_mm_per_s": 0.07, "quadrupole_splitting_mm_per_s": 0.51, "Vzz_1e21_V_per_m2": 5.38, "asymmetry": 0.98, "contact_hyperfine_field_T": null}}}, "structure": {"cell": {"a": 4.647, "c": 9.301}, "sites": [["Cu", "2a", 0, 0, 0], ["Sn", "2a", 0, 0, 0.3324], ["Sb", "2a", 0, 0, 0.6663], ["O", "4c", 0.1881, 0.1881, 0.8325], ["O", "4c", 0.1974, 0.1974, 0.5044], ["O", "4c", 0.1969, 0.1969, 0.1628]], "relaxed_in": "r²SCAN", "starting_structure": "a calculated one from the Alexandria database"}, "ground_state": {"method": "r²SCAN", "program": "dft", "energy_above_hull_meV_per_atom": 28, "magnetic_order": "antiferromagnetic"}, "notes_on_the_results": {"notes": ["At Sn the asymmetry is so near 1 that the quadrupole splitting and Vzz have no sign.", "At Sn the calculation gives a contact hyperfine field of size 4.8 T.", "By Löwdin's projections, Sn's valence shell holds 0.81 s and 1.45 p electrons, of which the p orbital along the axis of Vzz holds 0.49 electrons, and the two across it 0.48 each on average. These counts move charge from anions to cations, so they compare only between sites with like neighbours, and to about 0.03 electron. In our tests an imbalance of under 0.2 electron followed the gradient poorly. In a few test crystals an s electron was worth about +3.6 mm/s of shift, and a p electron −0.4.", "The remaining notes are on the crystal's structure and ground state.", "Without a U, the gap in r²SCAN of a compound with moments on an open d shell can be several times too narrow."]}, "run_times": {"this_property": ["r²SCAN single point with electric field gradients (36 atoms, 90 k-points, spin-polarised): 53 s on 16 vCPUs (AMD EPYC).", "r²SCAN single point (36 atoms, 90 k-points, spin-polarised): 73 s on 16 vCPUs (AMD EPYC).", "Together these used 34 vCPU-minutes."]}}